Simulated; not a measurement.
{"formula": "Cu3Al", "space_group": "Fm-3m", "property": "dilute substitutional solute", "of": {"solute": "Mg"}, "method": {"name": "r²SCAN supercell, relaxed in a fixed cell and corrected for its strain", "program": "dft", "known_error": "In pure non-magnetic metals, plain r²SCAN missed 22 measured heats of solution by 0.13 eV on average and up to 0.5, 32 changes of volume by 0.6 Å³ and up to 3.8, with transition metals' the worst, and 18 bindings with a vacancy by 0.07 eV and up to 0.2, and all three heats at saturation were 0.3 to 0.7 eV too high; no compound was checked."}, "notes": ["One atom of Mg took the place of one of Al or Cu in a supercell of 64 atoms that repeats every 10.0 Å, and the atoms were relaxed in the fixed cell. Each of three unlike sites was calculated.", "No site between the atoms was calculated. Each relaxation kept its starting symmetry, so a lower form with less would have been missed. Zero-point motion and the entropy of vibrations are left out.", "An element's sites are numbered in the order in which the structure lists them.", "The remaining notes are on the crystal's structure and ground state.", "A real form can lie above another if it is made at high pressure or temperature. DFT can also misrank two forms, as r²SCAN puts rutile above anatase, and hcp Co above bcc."], "values": {"replaces": "Al", "heat_of_solution_from_its_element_eV": 0.05, "chemical_potential_of_the_replaced_atom_for_that_heat_from_its_element_eV": -0.61, "heat_of_solution_at_saturation_eV": 0.35, "change_of_volume_Å3_per_solute_atom": 3.2}, "structure": {"cell": {"a": 5.782}, "sites": [["Cu", "4a", 0, 0, 0], ["Cu", "8c", 0.25, 0.25, 0.25], ["Al", "4b", 0.5, 0.5, 0.5]], "relaxed_in": "r²SCAN", "starting_structure": "a calculated one from the Materials Project"}, "ground_state": {"method": "r²SCAN", "program": "dft", "energy_above_hull_meV_per_atom": 17, "magnetic_order": "none"}, "notes_on_the_results": {"notes": ["Its heat of solution on Al is 0.05 eV, counted from hcp Mg (space group P6_3/mmc). That is for the growth of the host that favours the solute most, with a chemical potential, counted from the element at 0 K, of −0.61 eV for Al, in equilibrium with solid Cu₁₀Al₃ (structure by analogy). It would be 0.15 eV on Cu1 and 0.60 eV on Cu2, in the growth that favours each. At saturation the heat on Al is 0.35 eV, with chemical potentials, counted from the elements at 0 K, of −0.30 eV for Mg and −0.61 eV for Al, in equilibrium with solid Cu₁₀Al₃ (structure by analogy) and solid Mg₂Cu₃Al from Alexandria. That heat depends on how stable solid Cu₁₀Al₃ and solid Mg₂Cu₃Al really are, for which only a predicted structure was used. The higher that is, the less dissolves.", "Relaxing moves the nearest atoms: 14 Cu by 0.03 Å outwards on average. By the cell's stress and the host's bulk modulus, each atom of Mg would swell the crystal by 3.2 Å³, or 26% of a mean atom's volume. No moment was put on the solute.", "The remaining notes are on the crystal's structure and ground state.", "The crystal lies 17 meV per atom above another structure of this formula, one from the Materials Project in space group Pmmn."]}, "run_times": {"this_property": ["Choice of a supercell: 2 s on 16 vCPUs (Intel Xeon).", "r²SCAN single point, 4 runs: from 6 s (4 atoms, 3,456 k-points) to 1.8 min (64 atoms, 3×3×3 k-mesh, spin-polarised) on 4 vCPUs (Intel Xeon), summing to 2.1 min.", "r²SCAN single point, 5 runs (64 atoms): from 32 s (3×3×3 k-mesh, spin-polarised) to 94 s (6×6×6 k-mesh) on 16 vCPUs (AMD EPYC), summing to 4.3 min.", "r²SCAN relaxation in a fixed cell, 6 runs (64 atoms, 3×3×3 k-mesh): from 11 s (2 steps) to 47 s (5 steps) on 16 vCPUs, summing to 2.9 min.", "Together these used 2.1 vCPU-hours.", "Its runs, timed or not, include those on the perfect crystal, but not any shared ones behind its elements' energies and its competing phases."]}}